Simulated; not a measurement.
{"formula": "MgAu3Zn4", "space_group": "Immm", "property": "optical response and colour of a metal", "method": {"name": "r²SCAN", "program": "dft", "known_error": "In our tests on 21 metals, its reflectance near 633 nm missed the measured one by 4 percentage points in the median, but by 19 to 28 in copper, TiN and AuAl₂, and in an earlier test by 38 in VN."}, "notes": ["The spectrum is that of independent particles, without local fields or spin–orbit coupling. The free electrons' damping isn't calculated, but taken as 0.1 eV. The transitions between bands are smeared by 0.1 eV, and their lifetimes, which would smooth peaks and dips, are left out.", "A reflectance is a flat surface's at normal incidence, and the colour is that of its mirror reflection in daylight. They and ε are means over polarisations. The film is free-standing and has that mean ε, and the sunlight is AM1.5G. The sphere is far smaller than the wavelength, and a value for a range is a mean over photon energy.", "r²SCAN puts the filled d bands of Au too high, so any transitions from them begin too low, in a true metal by some tenths of an eV.", "The lowest plasmon is taken as the first energy at which ε₁ rises through zero with an ε₂ under 2, or under 5 if that zero is sharp."], "values": {"unscreened_plasma_energy_of_free_electrons_eV": 8.38, "least_unscreened_plasma_energy_over_polarisations_eV": 8.11, "polarisation_of_plasmon_and_onset": "none, as they are those of the mean ε", "lowest_plasmon_eV": null, "interband_onset_eV": null, "reflectance_percent": {"450 nm": 72, "550 nm": 76, "633 nm": 81, "650 nm": 82}, "permittivity_at_633_nm": {"ε1": -22, "ε2": 14}, "interband_ε2": {"0.5 eV": 80, "0.75 eV": 44, "1 eV": 35, "1.25 eV": 28, "1.5 eV": 22, "2 eV": 13, "3 eV": 8.7, "5 eV": 3.3}, "plasmonic_quality_−ε1/ε2_at_633_nm": 1.6, "colour_CIELAB": {"L*": 90, "a*": 1, "b*": 4, "C*": 4}, "sunlight_absorbed_by_an_opaque_piece_percent": 18, "daylight_through_a_10_nm_film_percent": 24, "width_of_hyperbolic_range_eV": 0.0, "absorption_of_a_small_sphere_in_water_um2_per_um3": {"400 to 700 nm": 12, "700 to 1350 nm": 1.9}, "mean_interband_ε2_from_800_to_2500_nm": 37}, "structure": {"cell": {"a": 3.62, "b": 4.148, "c": 16.762}, "sites": [["Mg", "2a", 0, 0, 0], ["Au", "2c", 0.5, 0.5, 0], ["Au", "4j", 0.5, 0, 0.1368], ["Zn", "4i", 0, 0, 0.2536], ["Zn", "4j", 0.5, 0, 0.3771]], "relaxed_in": "r²SCAN", "starting_structure": "a calculated one from the Alexandria database"}, "ground_state": {"method": "r²SCAN", "program": "dft", "energy_above_hull_meV_per_atom": 33, "magnetic_order": "none"}, "notes_on_the_results": {"notes": ["The free electrons' plasma energy is 8.38 eV (8.8 along a, 8.2 along b and 8.1 along c). The mean ε₁ first rises through zero at 10.32 eV, but with an ε₂ of 2.0 that is too damped to count as a plasmon. With such a loss a zero counts only if its width is under a fifth of its energy, and this one's width is more than that energy. The mean ε has no plasmon up to 21 eV.", "The mean ε₂ of the transitions between bands is already over 1 at 0.3 eV, the lowest energy that is looked at, so no onset is given.", "At 633 nm, depending on the polarisation, it reflects 84% along a, 81% along b and 78% along c, a contrast of 6 points.", "The absorption of a small sphere of it in water has no strong, clear peak between 0.5 and 5 eV, but rises to 143 μm² per μm³ by 5 eV. The sphere's plasmon needs ε₁ near −3.5 and a small ε₂.", "The remaining notes are on the crystal's structure and ground state.", "The crystal's relaxation began in space group C2/m with 8 atoms in the primitive cell, and ended within 0.03 Å of the higher symmetry of space group Immm."]}, "run_times": {"this_property": ["r²SCAN single point with independent-particle optics (8 atoms, 512 k-points, 98 bands, k·p interpolation between the k-points): 2.3 min on 4 vCPUs (AMD EPYC)."]}}